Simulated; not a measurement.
{"formula": "BeGeBr4", "space_group": "Cmcm", "property": "spin–orbit splittings at the band edges", "method": {"name": "r²SCAN with spin–orbit coupling", "program": "dft", "known_error": "In our tests on 11 semiconductors with no atom heavier than tellurium, r²SCAN's split-off energies were typically 5% under the measured ones (in Carrier and Wei, arXiv:cond-mat/0403409), while its gaps are usually too narrow, and its spin splittings have had only one test against measurement (Sakano et al., arXiv:1205.3005)."}, "notes": ["The bands, and so the gap, were made self-consistent with spin–orbit coupling, with no atom moved.", "The crystal has an inversion, which with time reversal keeps every level twofold, so no band's spins are split.", "Coordinates of k are in the reciprocal axes of the conventional cell.", "The remaining notes are on the crystal's structure and ground state.", "The gap of a halide in r²SCAN+rVV10 is typically 25 to 35% too narrow, by our tests."], "structure": {"cell": {"a": 8.994, "b": 8.17, "c": 9.333}, "sites": [["Be", "4c", 0, 0.1126, 0.25], ["Ge", "4c", 0, 0.5131, 0.25], ["Br", "8f", 0, 0.2846, 0.0633], ["Br", "8g", 0.1891, 0.9545, 0.25]], "relaxed_in": "r²SCAN+rVV10", "starting_structure": "a calculated one from the Alexandria database"}, "values": {"r²SCAN_gap_without_the_coupling_eV": 3.45, "r²SCAN_gap_with_the_coupling_eV": 3.4, "valence_top_at": "near k = (0.58, 0, 0.5)", "conduction_bottom_at": "near k = (0.56, 0, 0)", "valence_spin_splitting_meV": 0, "valence_spin_splitting_coefficient_α_eV_Å": 0, "conduction_spin_splitting_meV": 0, "conduction_spin_splitting_coefficient_α_eV_Å": 0}, "ground_state": {"method": "r²SCAN+rVV10", "program": "dft", "energy_above_hull_meV_per_atom": 60, "magnetic_order": "none"}, "notes_on_the_results": {"notes": ["Without the coupling, neither edge is a threefold level that lies clear of the other bands, so no split-off energy is given."]}, "run_times": {"this_property": ["r²SCAN single point, 2 runs (12 atoms): 9 s (32 k-points) and 13 s (108 k-points) on 4 vCPUs (Intel Xeon).", "r²SCAN single point with band energies (12 atoms, 32 k-points, bands at 60 k-points): 7 s on 16 vCPUs (Intel Xeon).", "r²SCAN single point with band energies, 4 runs (12 atoms, 32 k-points): from 10 s (bands at 10 k-points) to 17 s (bands at 30 k-points) on 4 vCPUs (Intel Xeon), summing to 54 s.", "r²SCAN+SOC single point with band energies (12 atoms, 32 k-points, with a search for the band edges over many further k-points): 13 s on 16 vCPUs (Intel Xeon).", "Together these used 10 vCPU-minutes."]}}